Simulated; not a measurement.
{"formula": "ScHf2Sn", "space_group": "Cmcm", "property": "orbital make-up of the electronic states", "method": {"name": "r²SCAN, with Löwdin's projections of the states", "program": "our DFT code", "known_error": "In our tests on 61 crystals, our DFT code and VASP agreed within 0.05 eV on a centre and 1 point on a share nine times in ten, but another choice of orbitals often changes a share by 10 to 60% of itself, and typically moves a centre by 0.1 eV, or by 0.3 for an early metal's d and 0.7 for a metal's p."}, "notes": ["Our DFT code projects the states on free atoms' orbitals, made orthogonal by Löwdin's method, and our own script averages over energy, so counts and shares are approximate.", "A shell's centre is the mean energy of the middle 80% of its filled states, over all its element's atoms, and its marks are the means around their 10% and 90% points. Its count includes its share of the bonds, so a formally empty shell has one too.", "Energies are from the Fermi level, and states are counted down to −17 eV. A shell may have gaps between its marks, so its centre is a mean and needn't be a level. Weight in a distant band can pull a mark far out, and the centre too.", "Densities of states are of both spins, and are converged to about 5%, except beside narrow peaks and in dips. Those at the Fermi level are averaged over about 0.1 eV, so beside a steep edge they take in its tail.", "The rest of the states lies in shells that aren't named, such as most elements' outer s, or in no orbital, as between the atoms. Most metals' empty p shells aren't projected on, so their neighbours' counts and shares take in part of that weight.", "The d shell of Sc is wide enough to take in part of the neighbours' states, so its weight in the filled states and at the Fermi level can be too high.", "These states are calculated without spin–orbit coupling, which would split Hf 5d and Sn 5p."], "values": {"filled_shells": {"Sc 3d": {"electrons_per_atom": 1.7, "centre_eV": -1.62, "lower_mark_eV": -4.8, "upper_mark_eV": -0.4}, "Hf 5d": {"electrons_per_atom": 3.1, "centre_eV": -1.69, "lower_mark_eV": -3.7, "upper_mark_eV": -0.5}, "Sn 5s": {"electrons_per_atom": 1.4, "centre_eV": -7.73, "lower_mark_eV": -8.6, "upper_mark_eV": -4.9}, "Sn 5p": {"electrons_per_atom": 3.4, "centre_eV": -2.35, "lower_mark_eV": -4.2, "upper_mark_eV": -0.9}}, "states_at_the_fermi_level_per_eV_per_atom": 0.52, "mean_states_per_eV_per_atom_in_ranges_from_the_fermi_level": {"−1.5 to 0 eV": 0.88, "−0.3 to 0 eV": 0.33, "0 to 0.3 eV": 0.85, "0 to 1.5 eV": 0.91}, "shares_at_the_fermi_level_percent": {"Hf 5d": 47, "Sc 3d": 42, "Sn 5p": 3, "the rest": 7}, "states_at_the_fermi_level_per_eV_per_atom_of_its_element": {"Sc 3d": 0.88, "Hf 5d": 0.49, "Sn 5s": 0.004, "Sn 5p": 0.069}}, "structure": {"cell": {"a": 4.276, "b": 20.401, "c": 4.282}, "sites": [["Sc", "4c", 0, 0.1885, 0.25], ["Hf", "4c", 0, 0.553, 0.25], ["Hf", "4c", 0, 0.9446, 0.25], ["Sn", "4c", 0, 0.3344, 0.25]], "relaxed_in": "r²SCAN", "starting_structure": "a calculated one from the Alexandria database"}, "ground_state": {"method": "r²SCAN", "program": "our DFT code", "energy_above_hull_meV_per_atom": 0, "magnetic_order": "none"}, "notes_on_the_results": {"notes": ["Within 1.5 eV of the Fermi level the density of states, per eV and atom and averaged over about 0.1 eV, is highest (1.30) at −1.25 eV. It stays above half of that from −2.38 to −0.38 eV, which reaches beyond those 1.5 eV. Within 1.5 eV of the Fermi level it is lowest (0.32) at −0.15 eV."]}, "run_times": {"this_property": ["Our DFT code, r²SCAN single point with density of states (8 atoms, 648 k-points, 3,840-point k-mesh for the density of states): 50 s on 16 vCPUs (AMD EPYC)."]}}